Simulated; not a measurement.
{"formula": "Na2Ag2PuTe4", "space_group": "C2/m", "property": "band gap", "method": {"name": "HSE06, without phonons or spin–orbit coupling", "program": "dft", "known_error": "In our tests HSE06 left no gap in two magnets that are measured to have one of about 1 eV or more."}, "notes": ["The calculation keeps the crystal's symmetry, so it could miss a gap that needs orbitals or charges to order, or atoms to pair.", "The remaining notes are on the crystal's structure and ground state.", "A partly filled 5f shell has several states in r²SCAN, and a calculation can end in one that is up to 0.1 eV per atom above the lowest, with another gap and another ranking of the magnetic orders. In our tests, r²SCAN's volumes for metals with moments on plutonium ran from 6% too small to 10% too large.", "The ground state's moments on plutonium are the spins alone, without the orbital moments that spin–orbit coupling brings. The real moments on plutonium, and their order, may be quite different, and in many such metals they vanish.", "DFT can miss strong correlation in the 5f bands of plutonium, so the real states at the Fermi level may be quite different.", "r²SCAN+rVV10 can give a metal moments that are too large, or that the real one lacks, and can choose the wrong order."], "structure": {"cell": {"a": 15.746, "b": 4.362, "c": 8.084, "beta": 113.81}, "sites": [["Na", "4i", 0.129, 0, 0.5716], ["Ag", "4i", 0.3131, 0, 0.0024], ["Pu", "2a", 0, 0, 0], ["Te", "4i", 0.2125, 0, 0.236], ["Te", "4i", 0.4963, 0, 0.2635]], "relaxed_in": "r²SCAN+rVV10", "starting_structure": "a calculated one from the Alexandria database"}, "values": {"band_gap_eV": 0.0}, "ground_state": {"method": "r²SCAN+rVV10", "program": "dft", "energy_above_hull_meV_per_atom": 18, "band_gap_eV": 0.0, "band_gap_with_spin_orbit_eV": 0.0, "magnetic_order": "antiferromagnetic"}, "notes_on_the_results": {"notes": ["The remaining notes are on the crystal's structure and ground state.", "Spin–orbit coupling takes the ground state's density of states at the Fermi level from 0.30 to 0.39 per eV per atom."]}, "run_times": {"this_property": ["HSE06 single point with band energies, 2 runs (18 atoms, 36 k-points, bands at 3 k-points, spin-polarised): 27 to 48 min each on 32 vCPUs (Intel Xeon).", "PBEsol+U single point, 3 runs (18 atoms, 12 k-points, spin-polarised): 36 s to 1.9 min each on 4 vCPUs (Intel Xeon), summing to 3.6 min.", "PBEsol+U search for the lowest filling of the orbitals (18 atoms, 12 k-points, spin-polarised, light settings): 7.5 min on 4 vCPUs (Intel Xeon).", "HSE06 single point with band energies, with its SCF unconverged, 4 runs (18 atoms, 36 k-points, bands at 3 k-points, spin-polarised): 6.3 to 13 min each on 32 vCPUs (Intel Xeon), summing to 38 min.", "Together these used 61 vCPU-hours."]}}